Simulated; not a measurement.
{"film": "amorphous In–Ga–Zn oxide (In:Ga:Zn = 3:1:2)", "defect": "one added H", "method": "Plane-wave PAW DFT in VASP 6.6.1, with the potentials In_d, Ga_d_GW, Zn, O and H, at 450 eV, in a periodic amorphous cell of about 72 metal atoms, made self-consistent at the one k-point (¼, ¼, ¼). Each run begins with a rough one in PBEsol, which in a charged cell gives a BRMIX warning, as it starts from neutral atoms. Every run is a single point at a structure that r²SCAN relaxed in our DFT code, in a cell that a learned potential had quenched. A defect's structure is a minimum from a search about one site. It needn't be the lowest there, nor its charge the stable one. The cell has one defect for about 100 O, and a uniform background cancels any charge. Its O are matched to the perfect film's by the least movement, which also names any vacant site, and a distance from the defect is from the nearest of that site and its H. r²SCAN and LAK are meta-GGAs, and HSE06 is a screened hybrid. A shift is a core electron's binding energy, as XPS sees it, less its element's mean in the perfect cell. An initial-state shift has no hole, and is that of the depth of r²SCAN's 1s level, for the metals too. A shift with the hole comes from the cost in total energy of taking an electron from one atom's O 1s, In 3d, Ga 2p or Zn 2p shell and out of the cell, while the valence electrons relax, without spin, and the atoms and the other core electrons are held. That cost less the 1s level's depth is set against its mean over eight O, or two atoms of that metal, drawn at random from the perfect cell, and the difference is added to the initial-state shift. A defect's cell is aligned with the perfect one on the levels of the half of the atoms that lie furthest from the defect. The atoms described are any hydroxyl's O, the nearest metal to any H on metal and, where electrons are trapped, the nearby metal or pair of metals whose spheres gain most s electrons in r²SCAN. Beside an H, those must also match the metals that hold the electrons in our DFT code. If that leaves no O or no metal, the most changed one is added, which is that within 4 Å whose 1s level the defect moves most, up or down. In, Ga and Zn count as bonded to O within 2.65, 2.35 and 2.5 Å, and to H within 2.45, 2.2 and 2.25, and H to O within 1.3.", "film's_making": "The film is modelled by 7 cubic, periodic and stoichiometric cells of 168 atoms, with no surface and no hydrogen of their own. A learned potential cooled each from a melt, at 10 K/ps from 1,900 to 700 K, at no pressure. 1 more of this film's cells was dropped for beginning to crystallise. r²SCAN relaxed the cells to zero pressure, though a cube keeps a shear stress of about 1 GPa, and aged them: it put a vacancy (neutral, and +2) or a proton at each O, or a hydride beside each metal atom, relaxed, undid that and relaxed again, and kept any form that was over 0.04 eV lower with no O–O or metal–metal bond. A wider search can still find lower ones. A sputtered or ALD film isn't made so, and its structure may differ.", "known_errors": "An initial-state shift can have the wrong sign beside a defect: in our first 450 or so defects, r²SCAN's hole added 0.4 to 1.0 eV at a hydroxyl, and took 0.3 to 1.0 eV from a metal with trapped electrons, 0.2 ± 0.1 from a hydride's metal and 0.1 ± 0.2 from an O beside a vacancy. Beside a charged defect that was alone, with no free carriers, the shifts would be roughly 0.2 eV higher for each positive charge and lower for each negative one, which can be 100% of them, and that isn't added. The few drawn atoms leave the zero of the shifts with a hole unsure by about 0.04 eV, or 8% of a shift of 0.5 eV. In five defects' cells, a cutoff of 600 eV or four k-points moved r²SCAN's shifts by at most 0.01 eV, or 2% of their mean size. Between gases, such shifts were within about 5% of those of PySCF with all electrons, though each metal had only two or three gases. No larger cell was tried, and no second code has repeated a film.", "lab_check": "Against hydroxyls' measured O 1s shifts in eight crystalline hydroxides and oxyhydroxides, r²SCAN's were 14% (0.16 eV) off on average, mostly too small, which passes our bar of 25%. LAK's and HSE06's were 12% off. In amorphous InGaZnO₄, ZnGa₂O₄ and ZnAl₂O₄, seven separations of O 1s from a metal's line, less the same in that metal's own oxide, were 92% (0.23 eV) off in r²SCAN, which misses that bar, though the sources themselves scatter by 0.1 to 0.3 eV. The shifts of metal–metal bonds in GaSe and InSe had the right sign and were 33% too small, but are too few for a test. No shift at a vacancy or a hydride was checked.", "series": "XPS shifts: added H atoms in amorphous In–Ga–Zn oxide (In:Ga:Zn = 3:1:2)", "cell": {"name": "cell 7, site 76", "atoms_with_no_defect": "In36 Ga12 Zn24 O96", "side_Å": 12.89, "film's_density_g/cm³": 6.19}, "charge": "−1", "hydrogen_is": "H on metal", "atoms_within_4_Å_of_the_defect_or_described_below,_by_their_numbers_in_this_cell,_xyz_in_Å": "H 168: 0.00 0.00 0.00; Zn 64: -1.62 -0.14 -0.17; Zn 68: 1.16 0.41 -1.29; O 139: -1.73 -0.77 -2.02; O 156: 1.48 2.28 -0.63; Zn 67: 0.38 2.80 0.85; O 83: -1.14 2.19 1.83; O 152: 1.33 -1.12 -2.56; O 117: 0.32 -0.10 3.12; O 122: 2.88 -0.43 1.50; O 91: -3.05 1.23 -0.14; O 108: 0.30 1.44 -2.98; O 129: -0.90 -2.90 1.56; O 76: -3.11 -1.38 0.31; O 144: 1.93 -3.08 0.18; Zn 65: 2.11 0.62 2.91; Ga 39: -0.74 1.32 3.39; O 107: 3.32 0.53 -1.64; In 11: -0.43 -2.32 -2.93; Ga 45: 0.22 -3.74 0.39; Ga 46: 2.70 -2.25 1.62; In 32: -1.73 0.96 -3.33; O 111: 1.74 2.56 2.37; In 30: 0.38 3.39 -2.08; Ga 36: -2.68 -2.43 1.70", "about_this_form": ["This form came from a search for H on metal, which usually isn't the lowest at this charge: in r²SCAN a hydroxyl beside a metal–metal bond is often lower.", "The film doesn't go back once this defect is undone, so its changes include a lasting rearrangement."], "atoms": [{"line": "O 1s of atom 83", "is": "the most changed O within 4 Å", "neighbours_(and_how_many_O_each_metal_has)": "Ga at 1.83 Å (4 O), Zn at 1.90 Å (4 O), In at 2.15 Å (5 O)", "from_the_defect_Å": 3.08, "in_the_perfect_film": "Ga at 1.88 Å (4 O), Zn at 1.99 Å (4 O), Zn at 2.17 Å (4 O), In at 2.38 Å (6 O)", "moved_from_there_Å": 0.55, "initial-state_shift_in_r²SCAN_eV": 0.01, "of_which_the_change_from_the_perfect_film_eV": -0.58, "shift_with_the_hole_eV": {"r²SCAN": 0.2, "LAK": 0.23, "HSE06": 0.2}}, {"line": "Zn 2p of atom 64", "is": "the nearest metal to an H on metal", "neighbours": "O at 1.96, 1.98 and 2.00 Å; H at 1.64 Å; nearest metal Zn at 3.05 Å", "from_the_defect_Å": 1.64, "in_the_perfect_film": "O at 1.89, 1.93, 2.05 and 2.17 Å; nearest metal Ga at 3.12 Å", "moved_from_there_Å": 0.45, "initial-state_shift_in_r²SCAN_eV": 0.36, "of_which_the_change_from_the_perfect_film_eV": 0.11, "shift_with_the_hole_eV": {"r²SCAN": 0.06, "LAK": 0.0, "HSE06": 0.07}}], "other_atoms_within_4_Å": {"columns": "the atom (and its neighbours), its distance from the defect in Å, its initial-state shift in r²SCAN, and the change in that from the perfect film, in eV", "rows": ["Zn 68 (4 O and 1 H, was 4 O) 1.79 0.22 0.07", "O 139 (In3Zn, was In2Zn2) 2.77 -0.40 -0.13", "O 156 (In2Zn2) 2.79 -0.17 -0.21", "Zn 67 (4 O) 2.95 0.33 -0.09", "O 152 (In3Zn) 3.09 -0.19 -0.33", "O 117 (InGaZn) 3.14 -0.40 0.10", "O 122 (InGaZn) 3.28 0.11 -0.03", "O 91 (In3Zn) 3.29 -0.29 -0.09", "O 108 (In3Zn) 3.32 -0.22 0.15", "O 129 (InGa2) 3.41 0.12 0.00", "O 76 (InGaZn, was In2GaZn) 3.42 -0.25 -0.35", "O 144 (InGa2) 3.64 0.23 0.11", "Zn 65 (4 O) 3.65 -0.01 0.06", "Ga 39 (4 O) 3.72 -0.01 -0.05", "O 107 (In3Zn, was In4) 3.74 -0.10 -0.01", "In 11 (6 O) 3.76 -0.24 -0.31", "Ga 45 (4 O) 3.77 -0.13 0.06", "Ga 46 (4 O) 3.87 0.12 0.10", "In 32 (6 O) 3.87 0.02 0.31", "O 111 (In2Zn2) 3.89 0.26 -0.08", "In 30 (6 O) 3.99 -0.14 -0.03", "Ga 36 (4 O) 4.00 -0.12 -0.12"]}, "initial-state_shifts_in_r²SCAN_of_the_cell's_96_O": {"mean_change_from_the_perfect_film_of_the_13_within_4_Å_eV": -0.11, "greatest_eV": {"here": 0.91, "at_the_same_sites_in_the_perfect_film": 0.93}, "number_over_+0.8_eV": {"here": 2, "at_the_same_sites_in_the_perfect_film": 1}}, "rough_addition_to_the_shifts_beside_the_defect_if_it_were_alone,_with_no_background_or_free_carriers,_as_a_point_charge_in_the_film's_calculated_static_permittivity_eV": -0.19, "mean_seconds_for_one_hole_on_16_vCPUs,_with_the_last_two_starting_from_r²SCAN's_orbitals": {"the start in PBEsol": 232, "r²SCAN": 388, "LAK": 478, "HSE06": 2384}, "run_times": ["r²SCAN ground state, with core levels and field gradients, in VASP, 2 runs (168 to 169 atoms): 721 to 739 s each on 16 vCPUs (AMD EPYC).", "single points with a core hole in r²SCAN, then LAK, then HSE06, in VASP, 2 runs (169 atoms): 3,058 to 3,909 s each on 16 vCPUs (AMD EPYC).", "LAK ground state, with core levels and field gradients, in VASP (169 atoms): 639 s on 16 vCPUs (Intel Xeon).", "HSE06 ground state, with core levels and field gradients, in VASP (169 atoms): 3,056 s on 16 vCPUs (AMD EPYC)."]}